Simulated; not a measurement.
{"formula": "Nb2RuPdSn2", "space_group": "I-42d", "property": "large polarons", "method": {"name": "r²SCAN, by Fröhlich's model and Feynman's solution of it, from the band masses, the Born charges and the vibrations at Γ", "program": "dft", "known_error": "In our tests on six simple semiconductors and halides, the electrons' coupling lay within 20% of the value that follows from measurements in five (listed by Devreese, arXiv:cond-mat/0004497) and was half of it in CuCl (whose measured phonon we took from memory), and holes, edges of d or f bands and compounds of Pb, Bi or Po weren't tested."}, "notes": ["Spin–orbit coupling is left out. Where an edge is made of the levels of Sn, other than s levels, it can change that carrier's mass severalfold, and the other values change with the mass.", "Masses are in electron masses, at the polar phonons' energy from each band edge, and α is the Fröhlich coupling. The model leaves out short-range forces, which can trap a carrier whatever its α.", "Here k is in the reciprocal vectors of the cell that is given.", "The remaining notes are on the crystal's structure and ground state.", "In an intermetallic compound, boride, carbide or silicide of a transition metal, the gap in r²SCAN can be too wide as well as too narrow."], "caution": "Some of these results are doubtful; see the notes after them.", "values": {"electron_frohlich_coupling": null, "electron_polaron_binding_meV": null, "electron_polaron_mass_m_e": null, "hole_frohlich_coupling": null, "hole_polaron_binding_meV": null, "hole_polaron_mass_m_e": null, "mean_longitudinal_polar_phonon_meV": 31}, "structure": {"cell": {"a": 6.203, "c": 12.373}, "sites": [["Nb", "8d", 0.2377, 0.25, 0.125], ["Ru", "4a", 0, 0, 0], ["Pd", "4b", 0, 0, 0.5], ["Sn", "8d", 0.7477, 0.25, 0.125]], "relaxed_in": "r²SCAN", "starting_structure": "a calculated one from the Open Quantum Materials Database"}, "ground_state": {"method": "r²SCAN", "program": "dft", "energy_above_hull_meV_per_atom": 2, "magnetic_order": "none"}, "notes_on_the_results": {"notes": ["ε∞ is 23.98 and ε₀ is 35.0, and 1/ε∞ − 1/ε₀, as a mean over directions, is 0.0131. The longitudinal polar modes that screen most lie between 28 and 33 meV.", "Electrons, at the zone-boundary point k = (0, 0, 1): the conductivity mass is 0.77, and α uses ⟨√m⟩² = 0.59, over 4 bands. Summed over the polar modes, α is 0.21, and with a mean phonon of 31 meV the length √(ħ/2mω) is 14.5 Å. The polaron is bound by 6.6 meV, and its mass is 0.80. With the band's anisotropy, the coupling is taken to add to the polaron's mass as α = 0.25 would in a round band. By direction and band, the masses run from about 0.20 to 4.6 or more, so one mass stands for them only roughly. None of these numbers for the electrons counts as a value, since in r²SCAN another valley at Γ, or a flat stretch of the band, lies within 0.05 eV of their edge, and the model leaves that out.", "Holes, at the zone-boundary point k = (0.5, 0.5, 0): the conductivity mass is 2.0, and α uses ⟨√m⟩² = 1.9, over 2 bands. Summed over the polar modes, α is 0.38, and with a mean phonon of 31 meV the length √(ħ/2mω) is 8.1 Å. The polaron is bound by 11.9 meV, and its mass is 2.4. With the band's anisotropy, the coupling is taken to add to the polaron's mass as α = 0.96 would in a round band. By direction and band, the masses run from about 0.55 to 80 or more, so one mass stands for them only roughly. None of these numbers for the holes counts as a value, since in r²SCAN another valley at Γ, or a flat stretch of the band, lies within 0.05 eV of their edge, and the model leaves that out.", "With so narrow a calculated gap, ε∞ and a light band's mass can be far off, and the polarons' values with them."]}, "run_times": {"this_property": ["r²SCAN DFPT Γ-point phonons, permittivity and Born charges with their ground state (12 atoms, 5×5×5 k-mesh, 7×7×7 k-mesh for the density and further k-points of its own for the field's response): 2.4 min on 16 vCPUs (Intel Xeon).", "r²SCAN single point with band energies, 7 runs (12 atoms, 5×5×5 k-mesh): from 10 s (bands at 3 k-points) to 39 s (bands at 42 k-points) on 4 vCPUs (Intel Xeon), summing to 2.3 min.", "Together these used 48 vCPU-minutes."]}}